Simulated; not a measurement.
{"material": "amorphous AlInO₃ on GaN", "family": "amorphous insulators on GaN and silicon carbide", "design": {"channel": "GaN", "host": "Al", "guest": "In", "share": 0.5, "nitrogen": 0}, "what": "one cell of amorphous AlInO₃", "formula": "Al24In24O72", "method": "Quenched from the melt with the learned potential PET-MAD, which also gave the vibrations, and relaxed with its cell in r²SCAN (our DFT code). The gap with vibrations is from one snapshot, so its difference from the gap at rest is noisy. A gap is at Γ. It passes over one filled level for every 20 anions, and up to as many empty ones that are spread over fewer than ten atoms. The optical permittivity is from r²SCAN in VASP.", "check_against_measurements": {"summary": "Barriers for holes were compared with 18 photoemission values from three groups, mostly of simple oxides on GaN. A change of insulator within one group's values was 0.63 eV off, against 1.03 eV for predicting no change, but among the metal oxides alone it was hardly better than predicting no change. Barriers for electrons failed the same check (1.6 eV off, no better than no change), and oxynitrides, the interface's own dipole and the other properties are unchecked.", "properties": {"barrier for holes": {"bar": "missed, with an error in a change of 0.63 eV, where 0.5 was allowed and predicting no change gives 1.03", "least_change_taken_as_resolved": "0.65 eV"}}, "failed": {"barrier for electrons": "an error in a change of 1.63 eV, against a bar of 0.50 and 1.60 for predicting no change"}}, "known_limit": "Against 12 measured cases on GaN and SiC, ten of this method's conduction edges were within about 0.8 eV, as often high as low. MgO's was about 3 eV too low, and that of an oxide of Al and Ti 1.5 eV too high. So a change in the barrier for electrons between insulators was no better than predicting none.", "caveats": ["By our own rule, a cell is partly crystallised if its cations' strongest Bragg peak is over half a perfect crystal's. Glassy ones have 0.15 to 0.4 of it, and some lie between.", "The hybrid's gaps of these glasses can miss those of real films by about 2 eV either way. Silica's is 9.9 eV against a measured 8.9 (Afanas'ev and Stesmans, 2000), and MgO's barriers on GaN are 2.3 eV for holes and 0.1 for electrons, against a measured 1.2 and 2.8 (Supardan and colleagues, 2019)."], "quench_ps": 14.7, "partly_crystallised": false, "density_g_cm3": 4.96, "optical_permittivity_zz": 3.459, "gap_ev": {"r2scan": 2.373, "hse06": 3.436, "dielectric_dependent_pbe0": 4.55, "dielectric_dependent_pbe0_with_vibrations": 4.36}, "cations": {"Al": {"anions_around": 4.333, "median_bond_angstrom": 1.789}, "In": {"anions_around": 5.25, "median_bond_angstrom": 2.138}}, "largest_force_left_ev_angstrom": 0.065, "structure_from_learned_potential": {"lattice_angstrom": [[11.528, 0.0, 0.0], [0.0, 11.528, 0.0], [0.0, 0.0, 11.528]], "sites_fractional": [["O", 0.5429, 0.6322, 0.6867], ["Al", 0.4103, 0.1137, 0.8875], ["In", 0.3281, 0.2868, 0.3176], ["Al", 0.7898, 0.892, 0.6082], ["In", 0.4337, 0.0276, 0.6624], ["O", 0.3961, 0.2599, 0.8544], ["O", 0.8336, 0.5733, 0.0686], ["O", 0.7497, 0.0165, 0.0492], ["O", 0.9904, 0.6277, 0.8856], ["In", 0.9668, 0.6801, 0.5471], ["O", 0.4995, 0.4202, 0.2185], ["In", 0.1309, 0.8025, 0.1238], ["O", 0.4467, 0.0508, 0.0209], ["O", 0.9659, 0.187, 0.0232], ["In", 0.1491, 0.1782, 0.6012], ["Al", 0.9106, 0.0798, 0.7688], ["O", 0.2073, 0.4276, 0.2545], ["Al", 0.2816, 0.6184, 0.9514], ["O", 0.2843, 0.0723, 0.5577], ["In", 0.0911, 0.5611, 0.278], ["O", 0.3077, 0.0499, 0.7942], ["O", 0.7778, 0.8667, 0.4574], ["O", 0.4091, 0.8344, 0.695], ["O", 0.1631, 0.9632, 0.3912], ["O", 0.5858, 0.3533, 0.9008], ["O", 0.0057, 0.9381, 0.093], ["In", 0.7865, 0.18, 0.1189], ["O", 0.9405, 0.3864, 0.8482], ["In", 0.3115, 0.06, 0.1389], ["O", 0.8464, 0.7863, 0.9678], ["O", 0.5935, 0.9162, 0.3026], ["O", 0.2859, 0.8779, 0.1693], ["In", 0.7192, 0.1964, 0.6239], ["O", 0.8011, 0.5909, 0.5237], ["O", 0.851, 0.3072, 0.5336], ["O", 0.9945, 0.6847, 0.1621], ["O", 0.1598, 0.3384, 0.6786], ["O", 0.5917, 0.8231, 0.0843], ["Al", 0.4894, 0.7089, 0.0697], ["In", 0.559, 0.0888, 0.3556], ["O", 0.3028, 0.5984, 0.5715], ["O", 0.5393, 0.0566, 0.8155], ["In", 0.5938, 0.9536, 0.957], ["Al", 0.5152, 0.3149, 0.7646], ["Al", 0.0002, 0.5919, 0.0326], ["In", 0.2265, 0.3759, 0.0886], ["Al", 0.9421, 0.5252, 0.7857], ["Al", 0.4524, 0.5837, 0.5689], ["In", 0.6826, 0.5274, 0.6389], ["O", 0.1592, 0.3243, 0.9345], ["O", 0.515, 0.6774, 0.4565], ["O", 0.9946, 0.7888, 0.393], ["O", 0.8769, 0.2858, 0.246], ["Al", 0.8636, 0.4216, 0.1535], ["O", 0.6929, 0.6762, 0.2535], ["O", 0.0601, 0.1817, 0.4421], ["In", 0.1717, 0.4741, 0.5625], ["Al", 0.6689, 0.8243, 0.2128], ["O", 0.513, 0.2131, 0.636], ["O", 0.3278, 0.8361, 0.4123], ["O", 0.2476, 0.5875, 0.8073], ["O", 0.0423, 0.5219, 0.4445], ["Al", 0.1546, 0.8117, 0.4215], ["Al", 0.1687, 0.0071, 0.833], ["O", 0.5314, 0.4657, 0.5064], ["Al", 0.451, 0.3329, 0.5423], ["Al", 0.5474, 0.7797, 0.7302], ["O", 0.6342, 0.1945, 0.2207], ["O", 0.1914, 0.7133, 0.296], ["O", 0.8243, 0.8327, 0.2123], ["O", 0.3755, 0.7294, 0.9773], ["In", 0.8719, 0.1844, 0.4031], ["O", 0.4434, 0.6831, 0.2169], ["In", 0.722, 0.6592, 0.9367], ["O", 0.3417, 0.4769, 0.9882], ["Al", 0.8409, 0.6641, 0.2002], ["Al", 0.0118, 0.3221, 0.9637], ["O", 0.5793, 0.5917, 0.0256], ["In", 0.276, 0.3959, 0.807], ["In", 0.973, 0.8021, 0.8255], ["O", 0.1585, 0.6336, 0.0426], ["O", 0.6975, 0.4303, 0.3279], ["Al", 0.3206, 0.9909, 0.4317], ["O", 0.4789, 0.9892, 0.4917], ["Al", 0.0784, 0.0726, 0.3364], ["Al", 0.8828, 0.8833, 0.3486], ["O", 0.7768, 0.3457, 0.0483], ["Al", 0.5977, 0.3241, 0.2921], ["O", 0.7069, 0.1287, 0.456], ["Al", 0.8699, 0.9252, 0.0191], ["O", 0.8387, 0.0313, 0.6415], ["O", 0.3391, 0.2477, 0.1424], ["O", 0.0228, 0.5525, 0.6643], ["O", 0.1817, 0.0496, 0.9811], ["In", 0.5827, 0.8398, 0.4666], ["O", 0.9224, 0.9755, 0.8794], ["O", 0.6633, 0.3591, 0.7001], ["In", 0.8548, 0.45, 0.4272], ["O", 0.3666, 0.0861, 0.3151], ["O", 0.1337, 0.7661, 0.5655], ["O", 0.8059, 0.1897, 0.7914], ["O", 0.5011, 0.2676, 0.3993], ["In", 0.5659, 0.5674, 0.3219], ["O", 0.008, 0.436, 0.0763], ["O", 0.6417, 0.8597, 0.6379], ["Al", 0.0645, 0.08, 0.0699], ["O", 0.9303, 0.0274, 0.3234], ["O", 0.3024, 0.3418, 0.4855], ["Al", 0.3359, 0.7729, 0.2746], ["O", 0.8847, 0.7898, 0.6714], ["O", 0.1335, 0.1152, 0.2014], ["O", 0.4205, 0.412, 0.6867], ["In", 0.5098, 0.426, 0.0396], ["O", 0.6175, 0.7943, 0.8623], ["In", 0.2531, 0.7367, 0.6972], ["In", 0.7614, 0.3512, 0.8634], ["O", 0.066, 0.0926, 0.745], ["O", 0.8975, 0.5269, 0.2682], ["O", 0.1462, 0.8538, 0.8137], ["O", 0.7838, 0.5478, 0.7977]]}, "structure_after_r2scan": {"lattice_angstrom": [[11.422, 0.028, 0.097], [0.028, 11.336, 0.231], [0.097, 0.231, 11.784]], "sites_fractional": [["O", 0.5424, 0.6291, 0.6902], ["Al", 0.4055, 0.1092, 0.8808], ["In", 0.3369, 0.2976, 0.3133], ["Al", 0.7896, 0.8961, 0.6074], ["In", 0.4339, 0.026, 0.6588], ["O", 0.3929, 0.2595, 0.8472], ["O", 0.8341, 0.5738, 0.0762], ["O", 0.749, 0.0163, 0.0466], ["O", 0.9904, 0.6252, 0.8887], ["In", 0.9662, 0.6844, 0.5487], ["O", 0.4982, 0.4181, 0.2261], ["In", 0.1396, 0.8028, 0.1181], ["O", 0.4456, 0.0512, 0.0151], ["O", 0.9633, 0.1832, 0.0253], ["In", 0.1523, 0.1834, 0.5899], ["Al", 0.9109, 0.0836, 0.7622], ["O", 0.2061, 0.427, 0.2523], ["Al", 0.286, 0.6208, 0.9496], ["O", 0.2835, 0.0682, 0.5541], ["In", 0.0904, 0.5623, 0.2836], ["O", 0.3065, 0.0503, 0.7866], ["O", 0.7815, 0.8709, 0.4602], ["O", 0.4082, 0.8335, 0.697], ["O", 0.1633, 0.9673, 0.3871], ["O", 0.5795, 0.3541, 0.9006], ["O", 0.0065, 0.9354, 0.0881], ["In", 0.7891, 0.175, 0.1237], ["O", 0.9384, 0.3825, 0.8503], ["In", 0.3205, 0.0674, 0.1411], ["O", 0.845, 0.7865, 0.969], ["O", 0.5935, 0.9129, 0.3034], ["O", 0.2903, 0.8822, 0.1699], ["In", 0.7165, 0.1996, 0.6231], ["O", 0.8007, 0.5961, 0.5238], ["O", 0.8532, 0.3051, 0.534], ["O", 0.9981, 0.6848, 0.1614], ["O", 0.1617, 0.3365, 0.6803], ["O", 0.5943, 0.8186, 0.0855], ["Al", 0.4897, 0.7026, 0.0768], ["In", 0.5609, 0.0859, 0.3578], ["O", 0.3006, 0.6017, 0.5735], ["O", 0.5373, 0.0514, 0.8121], ["In", 0.5942, 0.9505, 0.9543], ["Al", 0.5138, 0.3201, 0.7624], ["Al", 0.0009, 0.5947, 0.0349], ["In", 0.2178, 0.3784, 0.0885], ["Al", 0.9431, 0.5259, 0.7913], ["Al", 0.4507, 0.5715, 0.5798], ["In", 0.6921, 0.5369, 0.6505], ["O", 0.1581, 0.3225, 0.9377], ["O", 0.5162, 0.6748, 0.466], ["O", 0.9957, 0.7865, 0.39], ["O", 0.8764, 0.2814, 0.2432], ["Al", 0.8623, 0.4204, 0.1551], ["O", 0.6929, 0.6713, 0.2563], ["O", 0.0612, 0.1849, 0.4331], ["In", 0.171, 0.476, 0.5646], ["Al", 0.6677, 0.8222, 0.2135], ["O", 0.5129, 0.2151, 0.6369], ["O", 0.3274, 0.8356, 0.4102], ["O", 0.2526, 0.5909, 0.8094], ["O", 0.0407, 0.5238, 0.4496], ["Al", 0.1553, 0.8127, 0.4176], ["Al", 0.1655, 0.0088, 0.8266], ["O", 0.5227, 0.4621, 0.4982], ["Al", 0.4477, 0.328, 0.5385], ["Al", 0.5468, 0.7778, 0.7331], ["O", 0.6345, 0.1948, 0.2225], ["O", 0.1935, 0.7138, 0.2965], ["O", 0.8243, 0.832, 0.2172], ["O", 0.3772, 0.7311, 0.9855], ["In", 0.8719, 0.1845, 0.404], ["O", 0.4446, 0.6813, 0.2232], ["In", 0.72, 0.6559, 0.9453], ["O", 0.3407, 0.4759, 0.9891], ["Al", 0.8428, 0.6639, 0.2032], ["Al", 0.0089, 0.3214, 0.9664], ["O", 0.5767, 0.5822, 0.0335], ["In", 0.272, 0.3975, 0.8076], ["In", 0.9698, 0.8019, 0.8234], ["O", 0.1591, 0.6366, 0.0371], ["O", 0.6999, 0.4281, 0.3335], ["Al", 0.3202, 0.9917, 0.4302], ["O", 0.4784, 0.9857, 0.4912], ["Al", 0.0805, 0.0789, 0.3281], ["Al", 0.8833, 0.8839, 0.3465], ["O", 0.7757, 0.346, 0.0501], ["Al", 0.6018, 0.3227, 0.2968], ["O", 0.7052, 0.1317, 0.4584], ["Al", 0.8721, 0.9278, 0.0127], ["O", 0.8384, 0.0359, 0.6399], ["O", 0.3485, 0.2584, 0.1378], ["O", 0.0221, 0.5554, 0.6691], ["O", 0.1818, 0.0479, 0.971], ["In", 0.586, 0.8359, 0.4701], ["O", 0.9237, 0.9774, 0.8739], ["O", 0.6623, 0.3636, 0.7018], ["In", 0.8532, 0.4539, 0.4305], ["O", 0.3677, 0.0904, 0.3135], ["O", 0.1314, 0.7723, 0.562], ["O", 0.8015, 0.1895, 0.7884], ["O", 0.5015, 0.2629, 0.4019], ["In", 0.5617, 0.5651, 0.3328], ["O", 0.0084, 0.4336, 0.0752], ["O", 0.6414, 0.8601, 0.6387], ["Al", 0.0696, 0.0775, 0.0647], ["O", 0.9313, 0.0307, 0.3174], ["O", 0.2977, 0.3357, 0.4841], ["Al", 0.3383, 0.7754, 0.2768], ["O", 0.8829, 0.79, 0.6727], ["O", 0.1379, 0.1164, 0.191], ["O", 0.419, 0.4193, 0.6804], ["In", 0.5037, 0.4112, 0.0471], ["O", 0.6156, 0.7899, 0.8627], ["In", 0.2492, 0.7397, 0.692], ["In", 0.7571, 0.3455, 0.8676], ["O", 0.0658, 0.0957, 0.735], ["O", 0.9015, 0.5221, 0.2697], ["O", 0.144, 0.8536, 0.8072], ["O", 0.784, 0.5501, 0.8055]]}, "run_times": ["r²SCAN and HSE06 on the channel's crystal in our DFT code (4 atoms): 11 s on 16 vCPUs (Intel Xeon).", "melt, quench and vibrations of the glass with PET-MAD, 6 runs (120 atoms): 2,174 to 2,295 s each on 4 vCPUs (AMD EPYC).", "r²SCAN relaxation of the glass in our DFT code, 6 runs (120 atoms): 170 to 419 s each on 16 vCPUs (AMD EPYC).", "levels of the glass in our DFT code, once with HSE06 and twice with dielectric-dependent PBE0, 6 runs (120 atoms): 229 to 1,164 s each on 16 vCPUs (AMD EPYC, Intel Xeon).", "melt and quench of the insulator on the channel with PET-MAD, 10 runs (302 atoms): 689 to 1,858 s each on 16 vCPUs (AMD EPYC, Intel Xeon).", "r²SCAN relaxation of the stack in our DFT code, 10 runs (392 atoms): 281 to 630 s each on 16 vCPUs (AMD EPYC, Intel Xeon)."]}